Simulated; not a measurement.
{"series": "Ions by the loss of Et from SiHEtₙ, in the gas", "what_changes": "the number of Et ligands, n", "about": "These values are gathered from the members' own records, and the series may have further members that aren't given here. A pair of members is compared in the methods that have both. The methods disagree on it if two put it in opposite orders, each by more than any stated margin, and it's otherwise too close to tell if one is within that margin. Signs are counted likewise. A percentage is null where the mean size is within the margin. Agreement between methods doesn't show that they're right.", "quantities": [{"quantity": "the threshold at 0 K of dissociative attachment, with the electron on what is lost, in eV", "methods_and_checks": ["A threshold is the least energy that an electron has to bring for the parts at rest, with no barrier or resonance calculated, and a negative one means that the step gives out energy. Single points in PySCF, in a triple-zeta basis with diffuse functions (quadruple zeta for CCSD(T)), on ωB97X-D3(BJ) structures, with a shared spin–orbit shift and, unless the value is vertical, zero-point energy. A member may never have been made. Each ion has the lowest form that any start reached. Other isomers weren't searched for, and may lie lower. Thresholds of attachment aren't checked against measurements."], "members": [{"member": "e⁻ + SiHEt → SiH + C2H5⁻", "ωB97M-V": 3.25, "PBE0-D3(BJ)": 3.27, "r²SCAN-D4": 3.17, "B2GP-PLYP-D3(BJ)": 3.17, "CCSD(T)": 3.14}, {"member": "e⁻ + SiHEt2 → SiHEt + C2H5⁻", "ωB97M-V": 2.68, "PBE0-D3(BJ)": 3.03, "r²SCAN-D4": 3.05, "B2GP-PLYP-D3(BJ)": 2.95, "CCSD(T)": 2.8}, {"member": "e⁻ + SiHEt3 → SiHEt2 + C2H5⁻", "ωB97M-V": 4.02, "PBE0-D3(BJ)": 3.92, "r²SCAN-D4": 3.79, "B2GP-PLYP-D3(BJ)": 3.97, "CCSD(T)": 3.94}], "agreement": {"margin": 0.05, "all methods": {"on_each_member's_sign": {"agree": 3, "disagree": 0}, "on_each_pair's_order": {"agree": 3, "disagree": 0}}, "PBE0-D3(BJ) against ωB97M-V": {"on_each_member's_sign": {"agree": 3, "disagree": 0}, "on_each_pair's_order": {"agree": 3, "disagree": 0}, "mean_difference": 0.09, "mean_absolute_difference_as_percent_of_the_mean_size": 4.7, "mean_absolute_difference_in_changes_between_members_as_percent_of_their_mean_size": 33.6}, "r²SCAN-D4 against ωB97M-V": {"on_each_member's_sign": {"agree": 3, "disagree": 0}, "on_each_pair's_order": {"agree": 3, "disagree": 0}, "mean_difference": 0.02, "mean_absolute_difference_as_percent_of_the_mean_size": 6.8, "mean_absolute_difference_in_changes_between_members_as_percent_of_their_mean_size": 44.8}, "B2GP-PLYP-D3(BJ) against ωB97M-V": {"on_each_member's_sign": {"agree": 3, "disagree": 0}, "on_each_pair's_order": {"agree": 3, "disagree": 0}, "mean_difference": 0.0467, "mean_absolute_difference_as_percent_of_the_mean_size": 4.0, "mean_absolute_difference_in_changes_between_members_as_percent_of_their_mean_size": 26.1}, "CCSD(T) against ωB97M-V": {"on_each_member's_sign": {"agree": 3, "disagree": 0}, "on_each_pair's_order": {"agree": 3, "disagree": 0}, "mean_difference": -0.0233, "mean_absolute_difference_as_percent_of_the_mean_size": 3.1, "mean_absolute_difference_in_changes_between_members_as_percent_of_their_mean_size": 17.2}}}, {"quantity": "the threshold at 0 K of dissociative ionisation, in eV", "methods_and_checks": ["A threshold is the least energy that an electron has to bring for the parts at rest, with no barrier or resonance calculated, and a negative one means that the step gives out energy. Single points in PySCF, in a triple-zeta basis with diffuse functions (quadruple zeta for CCSD(T)), on ωB97X-D3(BJ) structures, with a shared spin–orbit shift and, unless the value is vertical, zero-point energy. A member may never have been made. Each ion has the lowest form that any start reached. Other isomers weren't searched for, and may lie lower. The check that follows covers only the members that are marked as within it. On 16 measured thresholds of dissociative ionisation (of halomethanes, three hydrides and three carbonyls), ωB97M-V is off by a mean of 0.25 eV (2.1%), which passes the limit of 3% that was set beforehand, as do its trends."], "members": [{"member": "e⁻ + SiHEt → SiH⁺ + C2H5 + 2 e⁻", "ωB97M-V": 10.73, "PBE0-D3(BJ)": 10.96, "r²SCAN-D4": 10.94, "B2GP-PLYP-D3(BJ)": 10.69, "CCSD(T)": 10.83}, {"member": "e⁻ + SiHEt2 → SiHEt⁺ + C2H5 + 2 e⁻", "ωB97M-V": 10.5, "PBE0-D3(BJ)": 10.52, "r²SCAN-D4": 10.4, "B2GP-PLYP-D3(BJ)": 10.55, "CCSD(T)": 10.68}, {"member": "e⁻ + SiHEt3 → SiHEt2⁺ + C2H5 + 2 e⁻", "ωB97M-V": 10.12, "PBE0-D3(BJ)": 10.05, "r²SCAN-D4": 9.94, "B2GP-PLYP-D3(BJ)": 10.13, "CCSD(T)": 10.26}], "agreement": {"margin": 0.05, "all methods": {"on_each_member's_sign": {"agree": 3, "disagree": 0}, "on_each_pair's_order": {"agree": 3, "disagree": 0}}, "PBE0-D3(BJ) against ωB97M-V": {"on_each_member's_sign": {"agree": 3, "disagree": 0}, "on_each_pair's_order": {"agree": 3, "disagree": 0}, "mean_difference": 0.06, "mean_absolute_difference_as_percent_of_the_mean_size": 1.0, "mean_absolute_difference_in_changes_between_members_as_percent_of_their_mean_size": 49.2}, "r²SCAN-D4 against ωB97M-V": {"on_each_member's_sign": {"agree": 3, "disagree": 0}, "on_each_pair's_order": {"agree": 3, "disagree": 0}, "mean_difference": -0.0233, "mean_absolute_difference_as_percent_of_the_mean_size": 1.6, "mean_absolute_difference_in_changes_between_members_as_percent_of_their_mean_size": 63.9}, "B2GP-PLYP-D3(BJ) against ωB97M-V": {"on_each_member's_sign": {"agree": 3, "disagree": 0}, "on_each_pair's_order": {"agree": 3, "disagree": 0}, "mean_difference": 0.00667, "mean_absolute_difference_as_percent_of_the_mean_size": 0.3, "mean_absolute_difference_in_changes_between_members_as_percent_of_their_mean_size": 14.8}, "CCSD(T) against ωB97M-V": {"on_each_member's_sign": {"agree": 3, "disagree": 0}, "on_each_pair's_order": {"agree": 3, "disagree": 0}, "mean_difference": 0.14, "mean_absolute_difference_as_percent_of_the_mean_size": 1.3, "mean_absolute_difference_in_changes_between_members_as_percent_of_their_mean_size": 13.1}}}, {"quantity": "the threshold at 0 K of dissociative attachment, with the electron on what remains, in eV", "methods_and_checks": ["A threshold is the least energy that an electron has to bring for the parts at rest, with no barrier or resonance calculated, and a negative one means that the step gives out energy. Single points in PySCF, in a triple-zeta basis with diffuse functions (quadruple zeta for CCSD(T)), on ωB97X-D3(BJ) structures, with a shared spin–orbit shift and, unless the value is vertical, zero-point energy. A member may never have been made. Each ion has the lowest form that any start reached. Other isomers weren't searched for, and may lie lower. Thresholds of attachment aren't checked against measurements."], "members": [{"member": "e⁻ + SiHEt → SiH⁻ + C2H5", "ωB97M-V": 1.87, "PBE0-D3(BJ)": 1.53, "r²SCAN-D4": 1.27, "B2GP-PLYP-D3(BJ)": 1.68, "CCSD(T)": 1.67}, {"member": "e⁻ + SiHEt2 → SiHEt⁻ + C2H5", "ωB97M-V": 1.77, "PBE0-D3(BJ)": 1.76, "r²SCAN-D4": 1.61, "B2GP-PLYP-D3(BJ)": 1.83, "CCSD(T)": 1.75}, {"member": "e⁻ + SiHEt3 → SiHEt2⁻ + C2H5", "ωB97M-V": 2.66, "PBE0-D3(BJ)": 2.62, "r²SCAN-D4": 2.46, "B2GP-PLYP-D3(BJ)": 2.69, "CCSD(T)": 2.63}], "agreement": {"margin": 0.05, "all methods": {"on_each_member's_sign": {"agree": 3, "disagree": 0}, "on_each_pair's_order": {"agree": 2, "disagree": 1}}, "PBE0-D3(BJ) against ωB97M-V": {"on_each_member's_sign": {"agree": 3, "disagree": 0}, "on_each_pair's_order": {"agree": 2, "disagree": 1}, "mean_difference": -0.13, "mean_absolute_difference_as_percent_of_the_mean_size": 6.2, "mean_absolute_difference_in_changes_between_members_as_percent_of_their_mean_size": 37.1}, "r²SCAN-D4 against ωB97M-V": {"on_each_member's_sign": {"agree": 3, "disagree": 0}, "on_each_pair's_order": {"agree": 2, "disagree": 1}, "mean_difference": -0.32, "mean_absolute_difference_as_percent_of_the_mean_size": 15.2, "mean_absolute_difference_in_changes_between_members_as_percent_of_their_mean_size": 49.4}, "B2GP-PLYP-D3(BJ) against ωB97M-V": {"on_each_member's_sign": {"agree": 3, "disagree": 0}, "on_each_pair's_order": {"agree": 2, "disagree": 1}, "mean_difference": -0.0333, "mean_absolute_difference_as_percent_of_the_mean_size": 4.4, "mean_absolute_difference_in_changes_between_members_as_percent_of_their_mean_size": 28.1}, "CCSD(T) against ωB97M-V": {"on_each_member's_sign": {"agree": 3, "disagree": 0}, "on_each_pair's_order": {"agree": 2, "disagree": 1}, "mean_difference": -0.0833, "mean_absolute_difference_as_percent_of_the_mean_size": 4.0, "mean_absolute_difference_in_changes_between_members_as_percent_of_their_mean_size": 20.2}}}]}